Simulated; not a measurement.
{"formula": "NiS3O9", "space_group": "Cc", "property": "surface energy and band edges", "of": {"face": "(0 0 1)", "terminations": ["O (out of 3 O), with O at 0.50 Å, O at 0.91 Å and 2 S at 1.41 Å beneath it as cut", "O, with S at 1.06 Å, 2 O (out of 3 O) at 1.15 Å and Ni at 2.08 Å beneath it as cut"]}, "method": {"name": "r²SCAN+U (U = 2.4 eV on Ni) on a slab", "program": "dft"}, "notes": ["The cut isn't flat, but goes round some atoms.", "The cut breaks 6.2 Ni–O (2.01 to 2.16 Å) bonds per nm², for the two new faces together.", "The slab's two sides differ, so its energy and stress are their means, and any pair of numbers is in the order of the terminations.", "With a U, the d or f electrons at a face may have several states, and no other was sought.", "The slab is bare and stoichiometric. A learned potential (PET-OMat) chose its cut.", "The remaining notes are on the crystal's structure and ground state.", "In our tests on oxides of divalent Mn or Ni, the gap in r²SCAN with a U was mostly too narrow, by up to 1.8 eV.", "r²SCAN+U can choose the wrong magnetic order, or give one to a crystal that really has none."], "caution": "Some of these results are doubtful; see the notes after them.", "values": {"mean_surface_energy_J_per_m2": null, "ionisation_energy_eV": null, "electron_affinity_eV": null}, "structure": {"cell": {"a": 13.49, "b": 7.14, "c": 9.301, "beta": 126.18}, "sites": [["Ni", "4a", 0, 0.2507, 0], ["S", "4a", 0.1162, 0.435, 0.81], ["S", "4a", 0.2242, -0.034, 0.8054], ["S", "4a", 0.3537, 0.4674, 0.6361], ["O", "4a", 0.0817, 0.2849, 0.6876], ["O", "4a", 0.061, 0.4341, 0.9056], ["O", "4a", 0.1088, 0.3771, 0.2413], ["O", "4a", 0.1651, 0.0857, 0.1205], ["O", "4a", 0.2625, 0.4004, 0.9569], ["O", "4a", 0.2843, 0.3096, 0.6241], ["O", "4a", 0.3558, 0.0635, 0.4207], ["O", "4a", 0.3892, 0.4, 0.277], ["O", "4a", 0.4547, 0.4273, 0.6246]], "relaxed_in": "r²SCAN+U (U = 2.4 eV on Ni)", "starting_structure": "a calculated one from the Alexandria database", "slab": {"atoms": 78, "thickness_A": 22.5, "surface_cell": {"a": 7.14, "b": 7.63, "gamma": 117.9}}}, "ground_state": {"method": "r²SCAN+U", "program": "dft", "energy_above_hull_meV_per_atom": 43, "magnetic_order": "antiferromagnetic"}, "notes_on_the_results": {"notes": ["As cut, the slab has an electric field inside, from a polar cut or from charge that passes between its sides, and it wasn't relaxed. Another termination of this face needn't have one. Such a field tilts a slab's levels, and makes its energy depend on its thickness. So its figures are unreliable, and none is given as a value.", "The remaining notes are on the crystal's structure and ground state.", "The crystal's relaxation moved far from the starting structure."], "on_the_method": {"known_error": "None applies, since it gives no value."}}, "run_times": {"this_property": ["The learned potential PET-OMat, first guess at the structure, which DFT may not use (26 atoms): 16 s on 4 vCPUs (AMD EPYC).", "The learned potential PET-OMat, screening and relaxations of candidate slabs, 6 runs (at most 96 atoms): from 1.8 min (1 face) to 7.5 min (12 faces) on 16 vCPUs, summing to 21 min.", "r²SCAN+U single point, 34 runs (spin-polarised): from 21 s (26 atoms, 36 k-points) to 27 min (130 atoms, 35 k-points, cell with vacuum) on 16 vCPUs, summing to 3.6 h.", "r²SCAN+U single point (26 atoms, 665 k-points, spin-polarised): 13 s on one H100 GPU.", "r²SCAN+U single point (26 atoms, 42 k-points, spin-polarised): 40 s on 4 vCPUs (AMD EPYC).", "r²SCAN+U relaxation in a fixed cell, 4 runs (4 k-points, spin-polarised, cell with vacuum): from 2.3 min (78 atoms, 9 steps) to 20 min (130 atoms, 24 steps) on 16 vCPUs, summing to 29 min.", "r²SCAN+U single point with band energies, 3 runs (spin-polarised): from 22 s (26 atoms, 3×3×3 k-mesh, bands at 1 k-point) to 9.4 min (130 atoms, 6 k-points, bands at 14 k-points, cell with vacuum) on 16 vCPUs (Intel Xeon), summing to 18 min.", "HSE06 single point with band energies (26 atoms, 3×3×3 k-mesh, bands at 3 k-points, spin-polarised): 2.6 min on 16 vCPUs (Intel Xeon).", "HSE06 single point (78 atoms, 4 k-points, spin-polarised, cell with vacuum): 8.4 min on 16 vCPUs (Intel Xeon).", "Together these used 79 vCPU-hours and 13 s of an H100.", "These runs were for 12 cuts of its faces together."]}}